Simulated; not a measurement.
{"formula": "Ca3PdSb2", "space_group": "Pnma", "property": "electric field gradients and quadrupole couplings", "method": {"name": "r²SCAN+rVV10", "program": "dft", "known_error": "In our tests on 74 crystals, 83 quadrupole couplings of various elements lay typically 10% from the measured ones, and within 25% four times in five, though small ones can be far off."}, "notes": ["The gradients are for atoms at rest. Vzz is the tensor's principal value of largest size. A coupling is the size of eQVzz/h, for the isotope's tabulated quadrupole moment Q (Stone, IAEA, INDC(NDS)-0833, 2021). A site's number counts its element's sites in the structure's order.", "Spin–orbit coupling is left out, which can move the gradients at and beside Sb. In our tests it moved some heavy elements' by next to nothing, and Bi's in Bi₂Se₃ by over half.", "The remaining notes are on the crystal's structure and ground state.", "Without spin–orbit coupling, a narrow gap in r²SCAN+rVV10 of a compound of Sb, Te, Hg or Tl can be too wide as well as too narrow."], "caution": "Some of these results are doubtful; see the notes after them.", "values": {"sites": {"Ca1": {"Vzz_1e21_V_per_m2": 1.14, "asymmetry": 0.65, "isotope": "43Ca", "quadrupole_coupling_size_MHz": 1.13, "highest_NQR_line_MHz": 0.23}, "Ca2": {"Vzz_1e21_V_per_m2": -2.62, "asymmetry": 0.52, "isotope": "43Ca", "quadrupole_coupling_size_MHz": 2.58, "highest_NQR_line_MHz": 0.538}, "Ca3": {"Vzz_1e21_V_per_m2": 2.1, "asymmetry": 0.07, "isotope": "43Ca", "quadrupole_coupling_size_MHz": 2.07, "highest_NQR_line_MHz": 0.444}, "Pd": {"Vzz_1e21_V_per_m2": null}, "Sb1": {"Vzz_1e21_V_per_m2": -9.75, "asymmetry": 0.92, "Vzz_axis": "along b", "isotope": "121Sb", "quadrupole_coupling_size_MHz": 128, "highest_NQR_line_MHz": 34.3}, "Sb2": {"Vzz_1e21_V_per_m2": -7.77, "asymmetry": 0.96, "Vzz_axis": "at 90° to its shortest bond (to Pd)", "isotope": "121Sb", "quadrupole_coupling_size_MHz": 102, "highest_NQR_line_MHz": 27.2}}}, "structure": {"cell": {"a": 12.249, "b": 4.56, "c": 11.783}, "sites": [["Ca", "4c", 0.0517, 0.25, 0.1229], ["Ca", "4c", 0.2287, 0.25, 0.799], ["Ca", "4c", 0.3805, 0.25, 0.0512], ["Pd", "4c", 0.1238, 0.25, 0.3669], ["Sb", "4c", 0.3071, 0.25, 0.4982], ["Sb", "4c", 0.492, 0.25, 0.8082]], "relaxed_in": "r²SCAN+rVV10", "starting_structure": "a calculated one from the Alexandria database"}, "ground_state": {"method": "r²SCAN+rVV10", "program": "dft", "energy_above_hull_meV_per_atom": 0, "magnetic_order": "none"}, "notes_on_the_results": {"notes": ["In 10²¹ V/m², Vzz comes out as +20.2 (asymmetry 0.04) at Pd. That isn't given as a value, since it's what is left of large parts that cancel, on which our codes have disagreed.", "By Löwdin's projections, Sb1's p orbital along the axis of Vzz holds 1.45 electrons, and the two across it 1.37 each on average; Sb2's p orbital along the axis of Vzz holds 1.44 electrons, and the two across it 1.36 each on average. These counts move charge from anions to cations, so they compare only between sites with like neighbours, and to about 0.03 electron. In our tests an imbalance of under 0.2 electron followed the gradient poorly.", "Where the asymmetry is near 1, Vzz's sign and axis say little.", "The remaining notes are on the crystal's structure and ground state.", "The ground state's band edges weren't searched for again with spin–orbit coupling, so its gap with that may be too wide."]}, "run_times": {"this_property": ["r²SCAN+rVV10 single point with electric field gradients (24 atoms, 72 k-points): 14 s on 16 vCPUs (AMD EPYC).", "r²SCAN+rVV10 single point (24 atoms, 72 k-points): 25 s on 16 vCPUs (AMD EPYC).", "Together these used 10 vCPU-minutes."]}}